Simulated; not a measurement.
{"formula": "NpB6", "space_group": "Pm-3m", "property": "Bader charges", "method": {"name": "r²SCAN, with Bader's analysis of the density", "program": "our DFT code", "known_error": "In our tests on over 100 crystals, our DFT code's and VASP's mean charges of an element differed by 0.01 e in the median, and by about 0.3 e at most, in perchlorates, where our DFT code's match a calculation with all the electrons."}, "notes": ["A Bader charge is not an oxidation state: in a salt it's usually smaller, and in an alloy it also counts how the atoms share the space.", "Our own script averages the atoms' charges, and gives any maximum of the density on a bond between two like atoms of a non-metal or metalloid to those atoms.", "Electrons between the atoms, as in an electride, count as an atom's unless the density has a maximum there.", "The values leave out spin–orbit coupling.", "The remaining notes are on the crystal's structure and ground state.", "A partly filled 5f shell has several states in r²SCAN, and a calculation can end in one that is up to 0.1 eV per atom above the lowest, with another gap and another ranking of the magnetic orders. In our tests, r²SCAN's volumes for metals with moments on uranium, plutonium or americium ran from 6% too small to 15% too large.", "The ground state's moments on neptunium are the spins alone, without the orbital moments that spin–orbit coupling brings. The real moments on neptunium, and their order, may be quite different, and in many such metals they vanish.", "DFT can miss strong correlation in the 5f bands of neptunium, so the real states at the Fermi level may be quite different.", "r²SCAN can give a metal moments that are too large, or that the real one lacks, and can choose the wrong order."], "caution": "The crystal's structure or ground state is in some doubt; see the notes after the results.", "structure": {"cell": {"a": 4.104}, "sites": [["Np", "1a", 0, 0, 0], ["B", "6f", 0.1987, 0.5, 0.5]], "relaxed_in": "r²SCAN", "starting_structure": "a calculated one from the Materials Project"}, "values": {"mean_charges_e": {"Np": 1.75, "B": -0.29}, "mean_basin_volumes_Å3": {"Np": 19.8, "B": 8.2}}, "ground_state": {"method": "r²SCAN", "program": "our DFT code", "energy_above_hull_meV_per_atom": 0, "magnetic_order": "antiferromagnetic", "kind_of_order_is_decided_in_this_method": false}, "notes_on_the_results": {"notes": ["The remaining notes are on the crystal's structure and ground state.", "Its orders lie further apart than couplings of spins could put them, mostly by their fillings of the 5f orbitals, so the order is in doubt."]}, "run_times": {"this_property": ["Our DFT code, r²SCAN single point with Bader charges (14 atoms, 648 k-points, spin-polarised): 13 s on 16 vCPUs (AMD EPYC)."]}}